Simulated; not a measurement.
{"formula": "CuMgP2O7", "space_group": "P-1", "property": "magnetic ground state among collinear orders", "method": {"name": "r²SCAN", "program": "dft", "known_error": "On insulators without a U in our tests, it told rightly whether a magnet has a net moment or is an antiferromagnet in 124 of 135, missed measured ordered moments by 0.4 μB on average, and gave an order to 9 of 22 that really have none. Its competing phases and elements may have used one too. Put on one zero, their energies agreed within 0.13 meV per atom in nine of ten, but about one magnetic run in fifty ended in another state."}, "notes": ["The moments are spins alone, and a site's is that within a sphere whose radius is about 0.4 of its atom's shortest bond.", "A label such as O2 counts that element's sites, in the structure's order."], "caution": "Some of these results are doubtful; see the notes after them.", "structure": {"cell": {"a": 5.335, "b": 6.338, "c": 7.427, "alpha": 81.4, "beta": 88.22, "gamma": 71.82}, "sites": [["Cu", "2i", 0.2262, 0.3403, 0.3194], ["Mg", "2i", 0.1686, 0.8422, 0.8544], ["P", "2i", 0.2703, 0.3026, 0.8781], ["P", "2i", 0.3228, 0.8099, 0.4107], ["O", "2i", 0.1009, 0.1513, 0.9283], ["O", "2i", 0.1024, 0.5485, 0.8217], ["O", "2i", 0.1484, 0.0458, 0.3309], ["O", "2i", 0.2023, 0.6298, 0.3903], ["O", "2i", 0.4046, 0.2282, 0.6928], ["O", "2i", 0.4074, 0.8045, 0.608], ["O", "2i", 0.4751, 0.2805, 0.0197]], "relaxed_in": "r²SCAN", "starting_structure": "a calculated one from the Materials Project"}, "values": {"magnetic_order": "antiferromagnetic", "kind_of_order_is_decided_in_this_method": true, "net_moment_μB_per_formula_unit": 0.0, "site_moments_μB": {"Cu": [0.72, -0.72], "O2": [0.05, -0.05], "O3": [0.05, -0.05], "O4": [0.03, -0.03], "O6": [0.05, -0.05]}, "list_of_orders": [{"order": "the ground state's order (spins opposed in none of the Cu–Cu pairs at 3.91 Å, none at 4.85 Å, all at 5.06 Å and none at 5.22 Å)", "energy_meV_per_magnetic_atom": -8.8}, {"order": "spins opposed in all of the Cu–Cu pairs at 3.91 Å, none at 4.85 Å, all at 5.06 Å and none at 5.22 Å", "energy_meV_per_magnetic_atom": -8.8}, {"order": "spins opposed in none of the Cu–Cu pairs at 3.91 Å, none at 4.85 Å, all at 5.06 Å and all at 5.22 Å", "energy_meV_per_magnetic_atom": -8.8}, {"order": "spins opposed in all of the Cu–Cu pairs at 3.91 Å, none at 4.85 Å, all at 5.06 Å and all at 5.22 Å", "energy_meV_per_magnetic_atom": -8.7}, {"order": "parallel spins", "energy_meV_per_magnetic_atom": 0}]}, "ground_state": {"method": "r²SCAN", "program": "dft", "energy_above_hull_meV_per_atom": 0}, "notes_on_the_results": {"notes": ["By their coarse meshes of k-points, the list's energies can be several meV off.", "Learned potentials relaxed some other structures of this formula and put them higher, and DFT didn't calculate them, so one may still be lower.", "Spins are parallel out to 4.85 Å, and opposed in all of the Cu–Cu pairs at 5.06 Å and in none at 5.22 Å. The spins form alternating (1 −1 2) layers, 2.4 Å apart.", "This is the lowest state found from 17 collinear starts. The list's distances and energies, per Cu, are from rougher runs with fewer k-points, on the structure relaxed from parallel spins. With the full k-points, and relaxed only where that promised a gain, this state lies 8.8 meV per Cu below parallel spins. Relaxing this order promised next to no gain, so its structure is the one to which the parallel start relaxed. The list leaves out further states, from −5.2 up.", "Without a U, the gap in r²SCAN of a compound with moments on an open d shell can be several times too narrow."]}}